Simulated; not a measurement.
{"formula": "HfIr", "space_group": "P2_1/m", "property": "electric field gradients and quadrupole couplings", "method": {"name": "r²SCAN", "program": "dft", "known_error": "These runs use's own PAW data, which differ from the ground state's."}, "notes": ["The gradients are for atoms at rest. Vzz is the tensor's principal value of largest size. A coupling is the size of eQVzz/h, for the isotope's tabulated quadrupole moment Q (Stone, IAEA, INDC(NDS)-0833, 2021).", "Spin–orbit coupling is left out, which can move the gradients at and beside Hf and Ir. In our tests it moved some heavy elements' by next to nothing, and Bi's in Bi₂Se₃ by over half."], "caution": "Some of these results are doubtful; see the notes after them.", "values": {"sites": {"Hf": {"Vzz_1e21_V_per_m2": 9.33, "asymmetry": 0.72, "isotope": "177Hf", "quadrupole_coupling_size_MHz": 760, "highest_NQR_line_MHz": 154}, "Ir": {"Vzz_1e21_V_per_m2": 7.29, "asymmetry": 0.64, "Vzz_axis": "at 85° to its shortest bond (to Hf)", "isotope": "191Ir", "quadrupole_coupling_size_MHz": 144, "highest_NQR_line_MHz": 76.6}}}, "structure": {"cell": {"a": 3.098, "b": 4.53, "c": 5.105, "beta": 100.01}, "sites": [["Hf", "2e", 0.0909, 0.25, 0.2797], ["Ir", "2e", 0.4386, 0.25, 0.8091]], "relaxed_in": "r²SCAN", "starting_structure": "a calculated one from the Materials Project"}, "ground_state": {"method": "r²SCAN", "program": "dft", "energy_above_hull_meV_per_atom": 50, "magnetic_order": "none"}, "notes_on_the_results": {"notes": ["By Löwdin's projections in the DFT code, Ir's d orbitals hold 8.01 electrons, and dxy + dx²−y² − (dxz + dyz)/2 − dz² is +0.06, with z along the axis of Vzz. These counts move charge from anions to cations, so they compare only between sites with like neighbours, and to about 0.03 electron. A positive imbalance makes Vzz more positive, but uneven p orbitals, which aren't counted, often outweigh it.", "The gradient at Ir is less sure than the known error says.", "At Hf, a coarser mesh of k-points may change the gradient by up to a quarter, or by 0.04 × 10²¹ V/m² where it is small.", "The remaining notes are on the crystal's structure and ground state.", "The crystal lies 50 meV per atom above another structure of this formula, one built by analogy with a form of ZrIr, in space group Cmcm."]}, "run_times": {"this_property": ["r²SCAN single point with electric field gradients (4 atoms, 14,280 k-points): 94 s on 16 vCPUs (Intel Xeon).", "r²SCAN single point with electric field gradients on a coarser k-mesh as a check (4 atoms, 5,544 k-points): 4.1 min on 4 vCPUs (Intel Xeon).", "r²SCAN single point (4 atoms, 3,060 k-points): 24 s on 16 vCPUs (AMD EPYC).", "Together these used 48 vCPU-minutes."]}}